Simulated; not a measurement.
{"step": "Cu(dmap)* + H* → Cu* + Hdmap*", "abbreviations": {"Hdmap": "1-dimethylamino-2-propanol, C5H13NO", "dmap": "1-dimethylamino-2-propoxide, C5H12NO"}, "face": "η₂-CuAl(001)", "about": "Part of a network of reactions for the thermal atomic layer deposition of CuAl on itself. The slab was cut from the crystal at rev-vdW-DF2's lattice (a = 12.064, b = 4.085, c = 6.914 Å), and is 11.3 Å thick, with its lowest 70% of atoms held and Al and Cu outermost. That cell is monoclinic, with β = 124.9°. In rev-vdW-DF2 it had the lowest surface energy of 43 endings of 6 low-index faces that aren't polar, each in its smallest cell, at chemical potentials midway between those of the film's equilibria with its two neighbouring solids. In rev-vdW-DF2's tests of this slab with Cl, CO and an adatom, a finer k-mesh than the energies' moved an energy of adsorption by up to 0.02 eV (1.6%), a wider cell (where the site was the same) by 0.01 eV (1.1%), and more held layers by 0.05 eV (3.6%), where the percentages are of those energies' mean size. The film is taken to be this form of the crystal, though it may grow in another, or be amorphous.", "method": "Plane-wave PAW DFT in our DFT code. rev-vdW-DF2 made the structures and vibrations, from starts that learned potentials proposed, and r²SCAN+rVV10, optB88-vdW and RPBE are single points on those structures. optB88-vdW is close kin to rev-vdW-DF2, so their agreement shows little, and RPBE has no dispersion, so it binds large fragments too weakly. A star marks what is adsorbed. Each fragment is alone in its cell on a clean face, where a film that grows is crowded and rough. Energies are electronic, with no zero-point energy unless they say so. The slab is Al60Cu55, with its lowest 80 atoms held, in a cell of 1.23 nm² by 30 Å, with a dipole correction. Its k-mesh is 2×2 shifted for structures and 3×3 shifted for energies, which are extrapolated from a Gaussian smearing of 0.2 eV. Each energy had a search for lower electronic states. rev-vdW-DF2's also tested for a magnet, and the other methods have spin only where it found one. Wavenumbers are with the slab held still, so by the reduced mass the stretch of a bond to one of its atoms is too low, by up to about half where that atom is much the lighter. Reactants and products are each at their lowest found, and apart, from runs that aren't among those timed here. Atoms count as bonded within 1.22 times the sum of their covalent radii plus 0.1 Å, and hollows of different stacking aren't told apart.", "search": "The learned potential PET-MAD began 32 scans, and refined the lowest, which it also tried at 24 other places. Another learned potential climbed from 32 copies of the lowest tops. DFT tried 1 of the lowest paths, and a lower one may exist. Moves between sites and conformers are taken to be faster than the step. One calculator jumped between all these structures, which is the likely cause of any warning on its trajectory's energy.", "known_errors": ["Against 15 barriers of small molecules on Ru, Rh, Ir and NiAl, derived from measurements (three are those of functionals that match molecular beams, one of them RPBE), the mean absolute error was 0.41 eV (46% of the mean size) in rev-vdW-DF2, 0.50 (55%) in r²SCAN+rVV10, 0.35 (39%) in optB88-vdW and 0.16 (18%) in RPBE. On average rev-vdW-DF2 put the 7 from the gas 0.56 eV (77%) too low, the 5 splittings on the surface 0.29 eV (31%) too low and the 3 recombinations 0.28 eV (22%) too high. In rev-vdW-DF2, 29 differences between them of over 0.2 eV (0.87 on average) were 58% off, and 86% had the right sign. So rev-vdW-DF2 missed our pass mark (0.2 eV and 25%, with differences under 50% off and 85% right in sign). RPBE met it. Trends between faces are barely tested. No measured case had a halogen, a precursor or a large ligand, or was on Mo or a silicide.", "In all 26 whole reactions that were checked against tabulated enthalpies (of metal halides, carbonyls and RuO₄), all four methods put the way from the gaseous precursor to the film too far uphill, by a mean 1.6 to 1.9 eV a molecule (47% to 57% of the mean size). Their spread doesn't show this error, and how it's shared among the steps is unknown.", "A random 162 steps were searched again on PET-MAD alone, about three times as hard and from another seed. In rev-vdW-DF2 its top was over 0.1 eV lower (about 14% of a typical barrier) in 24, and that much higher in 11. Only 10 of the lower ones were converged saddles that lead to the products, and those were at most 0.5 eV lower.", "As a test of the program alone, VASP made r²SCAN+rVV10 single points on the same structures for 1099 steps of smaller fragments without spin. Its barriers differed from our DFT code's by a mean 0.004 eV (0.6% of their mean size), and by at most 0.03."], "outcome": "The top is a saddle that was converged on DFT's forces, with a negative curvature along its mode. DFT relaxations from its two sides gave the structures before and after it. Those could stop at 0.05 eV/Å, so either may be a shelf and no true minimum. It's the highest point of a path of several stages, not all of which DFT followed.", "top_above_the_reactants_eV": {"r²SCAN+rVV10": 2.18, "optB88-vdW": 2.15, "RPBE": 2.02}, "reaction_energy_eV": {"rev-vdW-DF2": 1.1, "r²SCAN+rVV10": 1.3, "optB88-vdW": 1.2, "RPBE": 1.2, "range": "0.20 eV, 17% of their mean size (0.20 eV without RPBE)", "signs": "agree"}, "rates": {"about": "By transition-state theory, at kT/h over the highest in free energy of the top and the two sides, with no tunnelling, diffusion or count of equivalent paths. Where two fragments meet, a constant is per site, and is to be multiplied by both coverages. The adsorbate's atoms vibrate harmonically on a rigid slab, with imaginary modes and those under 50 cm⁻¹ raised to that, which understates the entropy of what is loosely bound.", "°C": [200, 300, 400], "forward": {"rev-vdW-DF2_zero_point_change_to_the_top_eV": 0.08, "rev-vdW-DF2_prefactor_over_the_top_at_300_°C_per_s": "7.0e+12", "log10_rate_constant_per_s": {"rev-vdW-DF2": [-9.7, -5.8, -3.0], "r²SCAN+rVV10": [-11.3, -7.0, -4.1], "optB88-vdW": [-10.9, -6.7, -3.8], "RPBE": [-9.6, -5.7, -2.9], "range": [1.7, 1.3, 1.2], "range_without_RPBE": [1.6, 1.2, 1.1]}}, "backward": {"rev-vdW-DF2_zero_point_change_to_the_top_eV": -0.04, "rev-vdW-DF2_prefactor_over_the_top_at_300_°C_per_s": "1.1e+13", "log10_rate_constant_per_s": {"rev-vdW-DF2": [3.4, 5.1, 6.4], "r²SCAN+rVV10": [4.0, 5.6, 6.8], "optB88-vdW": [3.4, 5.1, 6.3], "RPBE": [4.7, 6.2, 7.2], "range": [1.3, 1.1, 0.9], "range_without_RPBE": [0.6, 0.5, 0.5]}}}, "in_rev-vdW-DF2": {"apart": {"Cu(dmap)*": "Cu to 3 Al and 2 Cu; O to 1 Al", "H*": "H to 1 Al", "Cu*": "Cu to 3 Al and 2 Cu", "Hdmap*": "O to 1 Al; N to 1 Al"}, "along_the_path": {"before": {"eV_against_the_top_on_the_structures_mesh": -0.02, "parting_Cu1–N12_Å": 2.21, "forming_O8–H21_Å": 0.99, "bonded": "Cu to 3 Al and 2 Cu; O to 1 Al"}, "top": {"eV_against_the_top_on_the_structures_mesh": 0.0, "parting_Cu1–N12_Å": 2.48, "forming_O8–H21_Å": 0.99, "bonded": "Cu to 3 Al and 2 Cu; O to 1 Al"}, "after": {"eV_against_the_top_on_the_structures_mesh": -0.51, "parting_Cu1–N12_Å": 3.56, "forming_O8–H21_Å": 0.99, "bonded": "Cu to 3 Al and 3 Cu; O to 1 Al; N to 1 Al"}}, "at_the_top": {"bonds_to_the_slab_Å": {"Cu1–Cu(s)": [2.42, 2.72], "Cu1–Al(s)": [2.46, 2.56, 2.59], "O8–Al(s)": [2.1]}, "own_bonds_Å": {"C2–C6": 1.52, "C6–O8": 1.47, "C6–C9": 1.54, "C9–N12": 1.5, "N12–C13": 1.48, "N12–C17": 1.47}, "bader_charge_e": -0.54, "bader_charges_e": {"Cu1": -0.41, "C2": 0.03, "C6": 0.43, "O8": -1.19, "C9": 0.27, "N12": -0.94, "C13": 0.3, "C17": 0.32}, "work_function_eV": {"clean": 4.09, "with_it": 2.88}, "d_band_centre_of_the_bonded_atoms_when_clean_eV": -3.68, "largest_move_of_a_slab_atom_Å": 0.29, "wavenumbers_cm-1": "10i 44 60 82 94 110 119 125 160 175 196 198 229 291 312 320 331 400 441 449 484 521 767 801 883 897 987 1012 1027 1057 1076 1097 1140 1168 1214 1222 1269 1303 1344 1366 1375 1387 1397 1418 1428 1430 1435 1446 1446 1448 2848 2852 2865 2888 2942 2954 2968 2975 3010 3016 3018 3036 3214", "structure_Å": "Cu1 0.00 0.00 0.98; C2 -1.39 -5.11 3.58; H3 -0.81 -5.17 4.51; H4 -2.28 -5.75 3.67; H5 -0.77 -5.51 2.75; C6 -1.80 -3.68 3.28; H7 -2.42 -3.29 4.10; O8 -2.71 -3.78 2.12; C9 -0.54 -2.82 3.11; H10 0.06 -3.20 2.27; H11 0.04 -3.04 4.04; N12 -0.60 -1.33 2.99; C13 0.58 -0.77 3.68; H14 0.56 -1.01 4.76; H15 1.50 -1.21 3.24; H16 0.62 0.32 3.54; C17 -1.82 -0.74 3.54; H18 -1.75 0.36 3.47; H19 -2.70 -1.04 2.95; H20 -1.98 -1.01 4.61; H21 -3.19 -2.92 1.97; Cu(s) 0.22 0.39 -1.39; Al(s) -1.18 2.05 0.01; Al(s) 2.38 -0.02 -0.06; Cu(s) 1.31 2.22 0.09; Al(s) -1.11 -1.86 -0.19; Al(s) -2.46 -4.18 0.08"}}, "run_times": ["a search for a fragment's poses with the learned potential PET-MAD (135 atoms): 1,109 s on 16 vCPUs (AMD EPYC).", "a search for a step's saddles with the learned potential PET-MAD (136 atoms): 5,229 s on 16 vCPUs (AMD EPYC).", "rev-vdW-DF2 search for a saddle and its ends in our DFT code, with the learned potential PET-MAD choosing the steps (136 atoms): 1,023 s on 16 vCPUs (AMD EPYC).", "rev-vdW-DF2 relaxation of a slab in our DFT code (115 atoms): 109 s on 16 vCPUs (Intel Xeon).", "rev-vdW-DF2 single point on a slab in our DFT code, with a search for lower electronic states, 3 runs (115 to 136 atoms): 36 to 873 s each on 16 vCPUs (AMD EPYC, Intel Xeon).", "r²SCAN+rVV10 single point on a slab in our DFT code, with a search for lower electronic states, 2 runs (115 to 136 atoms): 228 to 360 s each on 16 vCPUs (AMD EPYC, Intel Xeon).", "optB88-vdW single point on a slab in our DFT code, with a search for lower electronic states, 2 runs (115 to 136 atoms): 135 to 147 s each on 16 vCPUs (Intel Xeon).", "RPBE single point on a slab in our DFT code, with a search for lower electronic states, 2 runs (115 to 136 atoms): 67 to 85 s each on 16 vCPUs (AMD EPYC, Intel Xeon).", "searches for saddles and their ends with a learned potential, and not DFT (136 atoms): 33 s on one shared H100.", "rev-vdW-DF2 force constants of an adsorbate by finite differences in our DFT code, 4 runs (136 atoms): 990 to 2,526 s each on 16 vCPUs (AMD EPYC, Intel Xeon)."]}